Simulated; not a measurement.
{"step": "Al(CH3)ClF* → Al(CH3)Cl* + F*", "face": "Al₃Ta(110)", "about": "Part of a network of reactions for the thermal atomic layer deposition of Al3Ta on itself. The slab was cut from the crystal at rev-vdW-DF2's lattice (a = 3.846, c = 8.550 Å), and is 8.1 Å thick, with its lowest 57% of atoms held and Al outermost. In rev-vdW-DF2 it had the lowest surface energy of 23 endings of 9 low-index faces that aren't polar, each in its smallest cell, at chemical potentials midway between those of the film's equilibria with its two neighbouring solids. In rev-vdW-DF2's tests of this slab with Cl, CO and an adatom, a finer k-mesh than the energies' moved an energy of adsorption by up to 0.01 eV (0.7%), a wider cell (where the site was the same) by 0.01 eV (0.6%), and more held layers by 0.04 eV (2.3%), where the percentages are of those energies' mean size.", "method": "Plane-wave PAW DFT in our DFT code. rev-vdW-DF2 made the structures and vibrations, from starts that learned potentials proposed, and r²SCAN+rVV10, optB88-vdW and RPBE are single points on those structures. optB88-vdW is close kin to rev-vdW-DF2, so their agreement shows little, and RPBE has no dispersion, so it binds large fragments too weakly. A star marks what is adsorbed. Each fragment is alone in its cell on a clean face, where a film that grows is crowded and rough. Energies are electronic, with no zero-point energy unless they say so. The slab is Al66Ta18, with its lowest 48 atoms held, in a cell of 1.40 nm² by 25 Å, with a dipole correction. Its k-mesh is 2×2 shifted for structures and 3×3 for energies, which are extrapolated from a Gaussian smearing of 0.2 eV. Each energy had a search for lower electronic states. rev-vdW-DF2's also tested for a magnet, and the other methods have spin only where it found one. Wavenumbers are with the slab held still, so by the reduced mass the stretch of a bond to one of its atoms is too low, by up to about half where that atom is much the lighter. Reactants and products are each at their lowest found, and apart, from runs that aren't among those timed here. Free molecules and solids were relaxed in rev-vdW-DF2 too, in cells and meshes of their own, and each method has one cutoff for them and the slab. Atoms count as bonded within 1.22 times the sum of their covalent radii plus 0.1 Å, and hollows of different stacking aren't told apart.", "search": "The learned potential PET-MAD began 18 scans and 40 guesses with the bonds half made, and refined the lowest, which it also tried at 24 other places. Another learned potential climbed from 32 copies of the lowest tops. DFT tried 4 of the lowest paths, and a lower one may exist. Moves between sites and conformers are taken to be faster than the step. One calculator jumped between all these structures, which is the likely cause of any warning on its trajectory's energy.", "known_errors": ["Against 15 barriers of small molecules on Ru, Rh, Ir and NiAl, derived from measurements (three are those of functionals that match molecular beams, one of them RPBE), the mean absolute error was 0.41 eV (46% of the mean size) in rev-vdW-DF2, 0.50 (55%) in r²SCAN+rVV10, 0.35 (39%) in optB88-vdW and 0.16 (18%) in RPBE. On average rev-vdW-DF2 put the 7 from the gas 0.56 eV (77%) too low, the 5 splittings on the surface 0.29 eV (31%) too low and the 3 recombinations 0.28 eV (22%) too high. In rev-vdW-DF2, 29 differences between them of over 0.2 eV (0.87 on average) were 58% off, and 86% had the right sign. So rev-vdW-DF2 missed our pass mark (0.2 eV and 25%, with differences under 50% off and 85% right in sign). RPBE met it. Trends between faces are barely tested. No measured case had a halogen, a precursor or a large ligand, or was on Mo or a silicide.", "In all 26 whole reactions that were checked against tabulated enthalpies (of metal halides, carbonyls and RuO₄), all four methods put the way from the gaseous precursor to the film too far uphill, by a mean 1.6 to 1.9 eV a molecule (47% to 57% of the mean size). Their spread doesn't show this error, and how it's shared among the steps is unknown.", "A random 162 steps were searched again on PET-MAD alone, about three times as hard and from another seed. In rev-vdW-DF2 its top was over 0.1 eV lower (about 14% of a typical barrier) in 24, and that much higher in 11. Only 10 of the lower ones were converged saddles that lead to the products, and those were at most 0.5 eV lower.", "As a test of the program alone, VASP made r²SCAN+rVV10 single points on the same structures for 1099 steps of smaller fragments without spin. Its barriers differed from our DFT code's by a mean 0.004 eV (0.6% of their mean size), and by at most 0.03."], "outcome": "The top is a saddle that was converged on DFT's forces, with a negative curvature along its mode. DFT relaxations from its two sides gave the structures before and after it. Those could stop at 0.05 eV/Å, so either may be a shelf and no true minimum.", "top_above_the_reactants_eV": {"rev-vdW-DF2": 0.6, "r²SCAN+rVV10": 0.69, "optB88-vdW": 0.61, "RPBE": 0.59, "range": "0.10 eV, 16% of their mean size (0.09 eV without RPBE)"}, "top_above_the_free_molecule_eV": {"rev-vdW-DF2": -1.45, "r²SCAN+rVV10": -1.57, "optB88-vdW": -1.44, "RPBE": -0.7, "range": "0.87 eV, 67% of their mean size (0.13 eV without RPBE)", "signs": "agree"}, "reaction_energy_eV": {"rev-vdW-DF2": 0.7, "r²SCAN+rVV10": 0.8, "optB88-vdW": 0.73, "RPBE": 0.64, "range": "0.16 eV, 22% of their mean size (0.10 eV without RPBE)", "signs": "agree"}, "rates": {"about": "By transition-state theory, at kT/h over the highest in free energy of the top and the two sides, with no tunnelling, diffusion or count of equivalent paths. Where two fragments meet, a constant is per site, and is to be multiplied by both coverages. The adsorbate's atoms vibrate harmonically on a rigid slab, with imaginary modes and those under 50 cm⁻¹ raised to that, which understates the entropy of what is loosely bound.", "°C": [200, 300, 400], "forward": {"rev-vdW-DF2_zero_point_change_to_the_top_eV": -0.02, "rev-vdW-DF2_prefactor_over_the_top_at_300_°C_per_s": "8.4e+12", "log10_rate_constant_per_s": {"rev-vdW-DF2": [6.1, 7.5, 8.5], "r²SCAN+rVV10": [5.1, 6.6, 7.7], "optB88-vdW": [5.8, 7.2, 8.3], "RPBE": [6.7, 7.9, 8.7], "range": [1.6, 1.3, 1.0], "range_without_RPBE": [1.0, 0.9, 0.8]}}, "backward": {"rev-vdW-DF2_zero_point_change_to_the_top_eV": -0.01, "rev-vdW-DF2_prefactor_over_the_top_at_300_°C_per_s": "3.3e+12", "log10_rate_constant_per_s": {"rev-vdW-DF2": [13.0, 13.1, 13.1], "r²SCAN+rVV10": [13.0, 13.1, 13.1], "optB88-vdW": [13.0, 13.1, 13.1], "RPBE": [13.0, 13.0, 13.0], "range": [0.0, 0.1, 0.1], "range_without_RPBE": [0.0, 0.0, 0.0]}}, "from_the_gas": {"about": "Of an ideal gas that is trapped at every collision, and then either leaves or takes this step, on 15 sites a nm².", "collisions_per_site_and_s_at_10_Pa": [8200.0, 7500.0, 6900.0], "log10_chance_per_collision": {"rev-vdW-DF2": [0.0, 0.0, 0.0], "r²SCAN+rVV10": [0.0, 0.0, 0.0], "optB88-vdW": [0.0, 0.0, 0.0], "RPBE": [0.0, 0.0, -0.1], "range": [0.0, 0.0, 0.1], "range_without_RPBE": [0.0, 0.0, 0.0]}}}, "in_rev-vdW-DF2": {"apart": {"Al(CH3)ClF*": "Al to 4 Al and 1 Ta; Cl to 1 Al; F to 1 Al", "Al(CH3)Cl*": "Al to 4 Al and 1 Ta; Cl to 1 Al", "F*": "F to 2 Al"}, "along_the_path": {"before": {"eV_against_the_top_on_the_structures_mesh": -0.58, "parting_Al1–F7_Å": 1.87, "bonded": "Al to 4 Al and 1 Ta; Cl to 1 Al; F to 1 Al"}, "top": {"eV_against_the_top_on_the_structures_mesh": 0.0, "parting_Al1–F7_Å": 2.56, "bonded": "Al to 4 Al and 1 Ta; Cl to 1 Al; F to 2 Al"}, "after": {"eV_against_the_top_on_the_structures_mesh": -0.03, "parting_Al1–F7_Å": 2.79, "bonded": "Al to 3 Al and 1 Ta; Cl to 1 Al; F to 2 Al"}}, "at_the_top": {"bonds_to_the_slab_Å": {"Al1–Ta(s)": [2.69], "Al1–Al(s)": [2.82, 2.93, 2.97, 3.16], "Cl6–Al(s)": [2.42], "F7–Al(s)": [1.85, 2.21]}, "own_bonds_Å": {"Al1–C2": 1.97, "C2–H3": 1.1, "C2–H4": 1.1, "C2–H5": 1.1, "Al1–Cl6": 2.36}, "bader_charge_e": -1.17, "bader_charges_e": {"Al1": 1.39, "C2": -0.71, "H3": 0.01, "H4": -0.01, "H5": 0.01, "Cl6": -0.88, "F7": -0.98}, "work_function_eV": {"clean": 4.01, "with_it": 4.24}, "d_band_centre_of_the_bonded_atoms_when_clean_eV": 0.47, "largest_move_of_a_slab_atom_Å": 0.12, "wavenumbers_cm-1": "98i 50 54 87 95 134 142 168 181 224 302 383 615 632 658 1171 1391 1394 2922 2999 3009", "structure_Å": "Al1 0.00 0.00 1.45; C2 -1.20 0.27 2.98; H3 -1.32 -0.67 3.55; H4 -2.21 0.60 2.67; H5 -0.79 1.03 3.66; Cl6 1.66 -1.36 2.42; F7 0.51 2.51 1.51; Ta(s) 0.26 0.11 -1.23; Al(s) -1.10 2.31 0.01; Al(s) 1.67 -2.05 0.10; Al(s) 1.67 2.31 0.09; Al(s) -1.13 -2.09 -0.07"}}, "notes": ["No barrier was sought between the gas and its adsorbed state.", "In rev-vdW-DF2, r²SCAN+rVV10, optB88-vdW, RPBE the top lies below the reactants or the products, so the barrier is only the rise to the higher of those."], "run_times": ["a search for a fragment's poses with the learned potential PET-MAD (91 atoms): 378 s on 16 vCPUs (AMD EPYC).", "a search for a step's saddles with the learned potential PET-MAD (91 atoms): 959 s on 16 vCPUs (Intel Xeon).", "rev-vdW-DF2 search for a saddle and its ends in our DFT code, with the learned potential PET-MAD choosing the steps, 2 runs (91 atoms): 544 to 1,244 s each on 16 vCPUs (AMD EPYC, Intel Xeon).", "rev-vdW-DF2 relaxation of a slab in our DFT code (84 atoms): 35 s on 16 vCPUs (AMD EPYC).", "rev-vdW-DF2 single point on a slab in our DFT code, with a search for lower electronic states, 3 runs (84 to 91 atoms): 18 to 634 s each on 16 vCPUs (AMD EPYC, Intel Xeon).", "r²SCAN+rVV10 single point on a slab in our DFT code, with a search for lower electronic states, 2 runs (84 to 91 atoms): 126 to 160 s each on 16 vCPUs (AMD EPYC).", "optB88-vdW single point on a slab in our DFT code, with a search for lower electronic states, 2 runs (84 to 91 atoms): 29 to 60 s each on 16 vCPUs (AMD EPYC).", "RPBE single point on a slab in our DFT code, with a search for lower electronic states, 2 runs (84 to 91 atoms): 28 to 159 s each on 16 vCPUs (AMD EPYC, Intel Xeon).", "searches for saddles and their ends with a learned potential, and not DFT (91 atoms): 23 s on one shared H100.", "rev-vdW-DF2 force constants of an adsorbate by finite differences in our DFT code, 2 runs (91 atoms): 269 to 710 s each on 16 vCPUs (AMD EPYC, Intel Xeon)."]}